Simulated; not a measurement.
{"formula": "LaZnIn3", "space_group": "I-4m2", "property": "optical response and colour of a metal", "method": {"name": "r²SCAN", "program": "dft", "known_error": "In our tests on 21 metals, its reflectance near 633 nm missed the measured one by 4 percentage points in the median, but by 19 to 28 in copper, TiN and AuAl₂, and in an earlier test by 38 in VN."}, "notes": ["The spectrum is that of independent particles, without local fields or spin–orbit coupling. The free electrons' damping isn't calculated, but taken as 0.1 eV. The transitions between bands are smeared by 0.1 eV, and their lifetimes, which would smooth peaks and dips, are left out.", "A reflectance is a flat surface's at normal incidence, and the colour is that of its mirror reflection in daylight. They and ε are means over polarisations. The film is free-standing and has that mean ε, and the sunlight is AM1.5G. The sphere is far smaller than the wavelength, and a value for a range is a mean over photon energy.", "r²SCAN misplaces the f levels of La, so the transitions from or to them are unreliable.", "The lowest plasmon is taken as the first energy at which ε₁ rises through zero with an ε₂ under 2, or under 5 if that zero is sharp. The strongest peak of energy loss can lie far higher. Over 8 eV ε₁ often grazes zero, so the plasmon can be many eV wide, and another zero could have counted. Its energy hasn't been tested against measurement."], "values": {"unscreened_plasma_energy_of_free_electrons_eV": 3.57, "least_unscreened_plasma_energy_over_polarisations_eV": 2.83, "polarisation_of_plasmon_and_onset": "across c", "lowest_plasmon_eV": 11.73, "interband_onset_eV": null, "reflectance_percent": {"450 nm": 61, "550 nm": 60, "633 nm": 62, "650 nm": 61}, "permittivity_at_633_nm": {"ε1": -3.0, "ε2": 30}, "interband_ε2": {"0.5 eV": 59, "0.75 eV": 45, "1 eV": 49, "1.25 eV": 34, "1.5 eV": 28, "2 eV": 29, "3 eV": 15, "5 eV": 5.7}, "plasmonic_quality_−ε1/ε2_at_633_nm": 0.1, "colour_CIELAB": {"L*": 82, "a*": 1, "b*": -1, "C*": 1}, "sunlight_absorbed_by_an_opaque_piece_percent": 37, "daylight_through_a_10_nm_film_percent": 16, "width_of_hyperbolic_range_eV": 0.0, "absorption_of_a_small_sphere_in_water_um2_per_um3": {"400 to 700 nm": 12, "700 to 1350 nm": 4.3}, "mean_interband_ε2_from_800_to_2500_nm": 41}, "structure": {"cell": {"a": 4.661, "c": 11.706}, "sites": [["La", "2a", 0, 0, 0], ["Zn", "2c", 0, 0.5, 0.25], ["In", "2d", 0, 0.5, 0.75], ["In", "4e", 0, 0, 0.3833]], "relaxed_in": "r²SCAN", "starting_structure": "a guess, made by putting other elements into a known structure and scaling its cell"}, "ground_state": {"method": "r²SCAN", "program": "dft", "energy_above_hull_meV_per_atom": 102, "magnetic_order": "none"}, "notes_on_the_results": {"notes": ["The free electrons' plasma energy is 3.57 eV (3.9 across c and 2.8 along c). The plasmon is given for light polarised across c, where the crystal conducts best. That polarisation's ε₁ first rises through zero at 1.40 eV, but with an ε₂ of 27 that is too damped to count as a plasmon. The lowest zero that is sharp, or has little loss, is the plasmon at 11.73 eV.", "For light polarised across c, the ε₂ of the transitions between bands is already over 1 at 0.3 eV, the lowest energy that is looked at, so no onset is given. A clear window, in which it stays under 1 just above the plasmon, is looked for only where the plasmon lies under 5 eV.", "At 633 nm, depending on the polarisation, it reflects 63% across c and 60% along c, a contrast of 2 points by the unrounded values.", "The absorption of a small sphere of it in water has no strong, clear peak between 0.5 and 5 eV, but rises to 76 μm² per μm³ by 5 eV. The sphere's plasmon needs ε₁ near −3.5 and a small ε₂.", "From 0.46 eV to 1.10 eV, ε₁ is negative for one polarisation and positive for another, and that is the widest of several such stretches. But to count as hyperbolic it has to be larger in size than ε₂ in both, and no such range is 0.05 eV wide. Within that stretch it comes nearest at 0.63 eV, where ε is −25 + 54i across c and 21 + 46i along c."]}, "run_times": {"this_property": ["r²SCAN single point with independent-particle optics (5 atoms, 512 k-points, 80 bands, k·p interpolation between the k-points): 64 s on 4 vCPUs (Intel Xeon)."]}}